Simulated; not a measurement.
{"step": "Mo(acac)3* → Mo(CH3C(O)CC(CH3)O)(acac)2* + H*", "covered_by": "Si*, 20 in the cell, or 11.4 a nm²", "abbreviations": {"acac": "acetylacetonate, C5H7O2"}, "face": "Mo(110)", "about": "Part of a network of reactions for the thermal atomic layer deposition of Mo on itself. The slab was cut from the crystal at rev-vdW-DF2's lattice (a = 3.149 Å), and is 6.7 Å thick, with its lowest 50% of atoms held. In rev-vdW-DF2's tests of this slab with Cl, CO and an adatom, a finer k-mesh than the energies' moved an energy of adsorption by up to 0.03 eV (1.5%), a wider cell (where the site was the same) by 0.02 eV (0.8%), and more held layers by 0.02 eV (0.9%), where the percentages are of those energies' mean size. ", "method": "Plane-wave PAW DFT in our DFT code. rev-vdW-DF2 made the structures and vibrations, from starts that learned potentials proposed, and r²SCAN+rVV10, optB88-vdW and RPBE are single points on those structures. optB88-vdW is close kin to rev-vdW-DF2, so their agreement shows little. RPBE has no dispersion, so it binds large fragments too weakly, to the slab and to each other. A star marks what is adsorbed. Energies are electronic, with no zero-point energy unless they say so. PET-MAD ran with D3 dispersion. The slab is Mo100, with its lowest 50 atoms held, in a cell of 1.75 nm² by 32.5 Å, with a dipole correction. Its k-mesh is 2×2 shifted for structures and 3×3 for energies, which are extrapolated from a Gaussian smearing of 0.2 eV. Each energy had a search for lower electronic states. rev-vdW-DF2's also tested for a magnet, and the other methods have spin only where it found one. In a bond or a structure the slab's atoms are marked (s) and the layer's (l), and z is from the slab's highest atom under the layer alone. Atoms count as bonded within 1.22 times the sum of their covalent radii plus 0.1 Å, and hollows of different stacking aren't told apart. Wavenumbers are with the slab held still, so by the reduced mass the stretch of a bond to one of its atoms is too low, by up to about half where that atom is much the lighter. The layer is held still too, so the stretch of a heavy atom's bond to one of its light atoms can be several times too low. The layer serves as the surface. Its atoms stay near their places in the lowest arrangement found in which all touch the slab, and none of the slab's moves by over about 1.8 Å. Each energy is taken against that layer alone. Whatever the equation names is added to the whole layer. Whether such a layer would form, or last at a process's temperature, isn't tested here. Each reactant and product is at its lowest found, in a cell of its own with the whole layer. But Mo(acac)3* was sought by landing the free molecule, so a lower form may lie behind a barrier. A path may pass through such a form, and the values still count from the given one.", "the_layer_alone_in_rev-vdW-DF2": {"copies_by_their_bonds": {"Si to 3 Mo": 12, "Si to 4 Mo": 8}, "contacts_of_bonding_length_between_copies": {"Si–Si": 28}}, "search": "The learned potential PET-MAD began 18 scans and 40 guesses with the bonds half made, and refined the lowest. DFT tried 2 of its lowest paths, and a lower one may exist. Moves between sites are taken to be faster than the step.", "known_errors": ["Against 15 barriers of small molecules on Ru, Rh, Ir and NiAl, derived from measurements (three are those of functionals that match molecular beams, one of them RPBE), the mean absolute error was 0.41 eV (46% of the mean size) in rev-vdW-DF2, 0.50 (55%) in r²SCAN+rVV10, 0.35 (39%) in optB88-vdW and 0.16 (18%) in RPBE. On average rev-vdW-DF2 put the 7 from the gas 0.56 eV (77%) too low, the 5 splittings on the surface 0.29 eV (31%) too low and the 3 recombinations 0.28 eV (22%) too high. In rev-vdW-DF2, 29 differences between them of over 0.2 eV (0.87 on average) were 58% off, and 86% had the right sign. So rev-vdW-DF2 missed our pass mark (0.2 eV and 25%, with differences under 50% off and 85% right in sign). RPBE met it. Trends between faces are barely tested. No measured case had a halogen, a precursor or a large ligand, or was on Mo or a silicide.", "In all 26 whole reactions that were checked against tabulated enthalpies (of metal halides, carbonyls and RuO₄), all four methods put the way from the gaseous precursor to the film too far uphill, by a mean 1.6 to 1.9 eV a molecule (47% to 57% of the mean size). Their spread doesn't show this error, and how it's shared among the steps is unknown.", "That check is of clean faces. Among spectators only two values were checked, water's binding among O on Ru and CO's barrier to burning among O on Rh (with 0.44 of a layer, against the measured 0.5), and the mean absolute error was 0.18 eV (20% of the mean size) in rev-vdW-DF2, 0.33 (37%) in r²SCAN+rVV10, 0.18 (21%) in optB88-vdW and 0.27 (30%) in RPBE. These are too few for a pass.", "A lower arrangement may exist. A fragment that is no step's reactant has seldom had such a start.", "Of 161 random states and tops on covered faces, a search twice as long from another seed found one lower by over 0.1 eV for 29 (18%), by 1.12 eV at most, and only a higher one for 25. It found one for 1 of the 2 that had none.", "In 14 random cases with no spin in the narrower cells, VASP's r²SCAN+rVV10 gave the saddles' heights over their two ends within 0.008 eV of this program's on average (1.0% of their mean size), and 0.04 eV at worst."], "outcome": "The top is a saddle that was converged on DFT's forces, with a negative curvature along its mode. DFT relaxations from its two sides gave the structures before and after it. Those could stop at 0.05 eV/Å, so either may be a shelf and no true minimum.", "top_above_the_reactants_eV": {"covered": {"rev-vdW-DF2": 0.77, "r²SCAN+rVV10": 0.88, "optB88-vdW": 0.81, "RPBE": 0.75, "range": "0.13 eV, 16% of their mean size (0.11 eV without RPBE)"}, "clean": {"rev-vdW-DF2": 0.64, "r²SCAN+rVV10": 0.88, "optB88-vdW": 0.65, "RPBE": 0.63}}, "top_above_the_free_molecule_eV": {"covered": {"rev-vdW-DF2": -0.89, "r²SCAN+rVV10": -1.19, "optB88-vdW": -0.97, "RPBE": 1.75, "range": "2.94 eV, 245% of their mean size (0.30 eV without RPBE)", "signs": "differ, but only by RPBE's"}, "clean": {"rev-vdW-DF2": -6.19, "r²SCAN+rVV10": -6.41, "optB88-vdW": -5.86, "RPBE": -1.36}}, "rise_of_the_top_from_the_clean_face_eV": {"rev-vdW-DF2": 5.3, "r²SCAN+rVV10": 5.22, "optB88-vdW": 4.88, "RPBE": 3.11, "range": "2.19 eV, 47% of their mean size (0.42 eV without RPBE)", "signs": "agree"}, "rates": {"about": "By transition-state theory, at kT/h over the highest in free energy of the top and the two sides, with no tunnelling, diffusion or count of equivalent paths. Where two fragments meet, a constant is per site, and is to be multiplied by both coverages. The adsorbate's atoms vibrate harmonically on a rigid slab, with imaginary modes and those under 50 cm⁻¹ raised to that, which understates the entropy of what is loosely bound. They leave out the layer's own vibrations and the entropy of its arrangements. The products apart have no energy here, so no rise to them is counted.", "°C": [200, 300, 400], "forward": {"rev-vdW-DF2_zero_point_change_to_the_top_eV": -0.18, "rev-vdW-DF2_prefactor_over_the_top_at_300_°C_per_s": "8.0e+12", "log10_rate_constant_per_s": {"rev-vdW-DF2": [6.5, 7.7, 8.6], "r²SCAN+rVV10": [5.4, 6.8, 7.8], "optB88-vdW": [6.2, 7.4, 8.3], "RPBE": [6.8, 7.9, 8.7], "range": [1.4, 1.1, 0.9], "range_without_RPBE": [1.1, 0.9, 0.8]}}, "from_the_gas": {"about": "Of an ideal gas that is trapped at every collision, and then either leaves or takes this step, on 15 sites a nm².", "collisions_per_site_and_s_at_10_Pa": [4100.0, 3700.0, 3400.0], "log10_chance_per_collision": {"rev-vdW-DF2": [0.0, -0.2, -1.1], "r²SCAN+rVV10": [0.0, 0.0, 0.0], "optB88-vdW": [0.0, -0.1, -0.6], "RPBE": [-26.2, -23.1, -20.9], "range": [26.2, 23.1, 20.9], "range_without_RPBE": [0.0, 0.2, 1.1]}}}, "in_rev-vdW-DF2": {"apart": {"Mo(acac)3*": "C to 1 Si (×2); O to 1 Si"}, "along_the_path": {"before": {"eV_against_the_top_on_the_structures_mesh": -0.76, "parting_C22–H23_Å": 1.11, "bonded": "C to 1 Si (×2); O to 1 Si"}, "top": {"eV_against_the_top_on_the_structures_mesh": 0.0, "parting_C22–H23_Å": 1.62, "bonded": "C to 1 Si (×2); H to 1 Si; O to 1 Si"}, "after": {"eV_against_the_top_on_the_structures_mesh": -0.71, "parting_C22–H23_Å": 3.01, "bonded": "C to 1 Si (×2); H to 1 Si; O to 1 Si"}}, "at_the_top": {"bonds_to_the_slab_Å": {"C22–Si(l)": [1.93], "H23–Si(l)": [1.75], "C24–Si(l)": [1.93], "O29–Si(l)": [1.75]}, "own_bonds_Å": {"C2–C6": 1.5, "Mo1–O7": 2.03, "C6–O7": 1.29, "C6–C8": 1.4, "C8–C10": 1.4, "C10–C11": 1.5, "Mo1–O15": 2.03, "C10–O15": 1.29, "C16–C20": 1.49, "Mo1–O21": 2.05, "C20–O21": 1.3, "C20–C22": 1.42, "C22–C24": 1.51, "C24–C25": 1.52, "Mo1–O29": 2.18, "C24–O29": 1.55, "C30–C34": 1.5, "Mo1–O35": 2.03, "C34–O35": 1.3, "C34–C36": 1.4, "C36–C38": 1.41, "C38–C39": 1.5, "Mo1–O43": 2.04, "C38–O43": 1.29}, "bader_charge_e": -1.75, "bader_charges_e": {"Mo1": 2.11, "C2": 0.02, "C6": 0.71, "O7": -1.12, "C8": -0.05, "C10": 0.73, "C11": 0.02, "O15": -1.13, "C16": 0.01, "C20": 0.69, "O21": -1.13, "C22": -0.68, "C24": -0.28, "C25": 0.02, "O29": -1.26, "C30": 0.01, "C34": 0.69, "O35": -1.13, "C36": -0.04, "C38": 0.72, "C39": 0.01, "O43": -1.13}, "work_function_eV": {"the_layer_alone": 5.12, "with_it": 3.72}, "moment_of_the_cell_μB": 2.61, "wavenumbers_cm-1": "1193i 30 39 43 54 65 69 78 87 91 98 100 111 120 126 141 154 164 172 175 184 192 201 219 226 244 250 258 265 268 274 284 292 308 318 330 371 408 416 440 443 453 474 510 532 533 558 568 579 600 623 635 638 653 659 728 777 777 864 891 924 927 930 936 955 979 992 993 1000 1004 1005 1008 1010 1013 1014 1016 1035 1105 1129 1173 1176 1264 1267 1298 1328 1336 1344 1344 1346 1348 1350 1355 1358 1400 1408 1409 1415 1416 1419 1419 1421 1426 1428 1434 1440 1475 1488 1508 1512 2926 2930 2930 2941 2943 2952 2982 2990 2992 2994 3005 3005 3033 3041 3044 3046 3049 3053 3108 3112", "structure_Å": "Mo1 0.00 0.00 5.50; C2 1.36 0.73 9.54; H3 0.89 -0.13 10.03; H4 2.40 0.47 9.34; H5 1.32 1.60 10.22; C6 0.65 1.01 8.24; O7 0.62 0.00 7.43; C8 0.10 2.27 7.98; H9 0.23 3.04 8.74; C10 -0.65 2.60 6.84; C11 -1.20 3.98 6.65; H12 -1.00 4.64 7.50; H13 -2.29 3.93 6.47; H14 -0.76 4.42 5.74; O15 -0.92 1.77 5.89; C16 -2.12 -3.68 5.35; H17 -2.31 -3.72 6.43; H18 -1.17 -4.21 5.15; H19 -2.92 -4.20 4.80; C20 -2.00 -2.25 4.92; O21 -1.41 -1.46 5.78; C22 -2.48 -1.75 3.69; H23 -4.02 -2.11 3.35; C24 -2.45 -0.24 3.56; C25 -3.24 0.54 4.60; H26 -4.30 0.27 4.47; H27 -2.95 0.30 5.63; H28 -3.13 1.62 4.44; O29 -0.96 0.21 3.55; C30 3.81 2.02 5.07; H31 3.56 2.80 5.81; H32 4.86 1.72 5.19; H33 3.68 2.48 4.08; C34 2.87 0.86 5.22; O35 1.61 1.17 5.12; C36 3.34 -0.44 5.43; H37 4.42 -0.58 5.50; C38 2.54 -1.60 5.42; C39 3.15 -2.95 5.62; H40 2.96 -3.27 6.66; H41 2.66 -3.69 4.96; H42 4.23 -2.96 5.44; O43 1.26 -1.58 5.25; Si(l) -2.13 -2.50 1.95; Si(l) -5.26 -2.23 2.12; Si(l) -3.07 0.23 1.79; Si(l) -0.40 0.43 1.92"}}, "notes": ["Mo(acac)3* is bound differently on the clean face (Mo to 4 Mo; H to 1 Mo (×3); C to 2 Mo; O to 1 Mo (×5); C to 1 Mo (×5); C to 3 Mo (×2)), so the two faces' values are of unlike states.", "Mo(acac)3* is taken as it lands from the gas, with no full bond from its Mo to the slab. A form with one may be much lower, and may be the one in which it lands on another face.", "The two faces' tops are bound in unlike ways, so their difference includes a change of path.", "In RPBE the reactant lies above the free molecule at this structure, so barriers and rates from that state mean little there."], "run_times": ["a search for a fragment's layers with the learned potential PET-MAD (137 atoms): 3,176 s on 16 vCPUs (AMD EPYC).", "anneals by molecular dynamics, and relaxations with a learned potential, and not DFT (120 atoms): 84 s on one shared H100.", "relaxations with a learned potential, and not DFT (120 atoms): 1 s on one shared H100.", "rev-vdW-DF2 relaxation of a slab in our DFT code, 5 runs (120 atoms): 150 to 328 s each on 16 vCPUs (AMD EPYC, Intel Xeon).", "rev-vdW-DF2 single point on a slab in our DFT code, with a search for lower electronic states, 2 runs (120 atoms): 103 to 469 s each on 16 vCPUs (AMD EPYC).", "a search for a fragment's poses with the learned potential PET-MAD (163 atoms): 2,296 s on 16 vCPUs (AMD EPYC).", "a search for a step's saddles with the learned potential PET-MAD (163 atoms): 2,853 s on 16 vCPUs (Intel Xeon).", "a run of our DFT code that needed more memory, 2 runs (120 to 163 atoms): 207 to 5,612 s each on 16 vCPUs (AMD EPYC).", "rev-vdW-DF2 search for a saddle and its ends in our DFT code, with the learned potential PET-MAD choosing the steps (163 atoms): 3,293 s on 32 vCPUs (AMD EPYC).", "rev-vdW-DF2 single point on a slab in our DFT code, with a search for lower electronic states, 2 runs (120 to 163 atoms): 334 to 398 s each on 32 vCPUs (AMD EPYC).", "r²SCAN+rVV10 single point on a slab in our DFT code, with a search for lower electronic states (120 atoms): 819 s on 16 vCPUs (Intel Xeon).", "optB88-vdW single point on a slab in our DFT code, with a search for lower electronic states (120 atoms): 275 s on 16 vCPUs (Intel Xeon).", "RPBE single point on a slab in our DFT code, with a search for lower electronic states (120 atoms): 143 s on 16 vCPUs (Intel Xeon).", "r²SCAN+rVV10 single point on a slab in our DFT code, with a search for lower electronic states (163 atoms): 400 s on 32 vCPUs (AMD EPYC).", "optB88-vdW single point on a slab in our DFT code, with a search for lower electronic states (163 atoms): 347 s on 32 vCPUs (AMD EPYC).", "RPBE single point on a slab in our DFT code, with a search for lower electronic states (163 atoms): 228 s on 32 vCPUs (AMD EPYC).", "rev-vdW-DF2 force constants of an adsorbate by finite differences in our DFT code, 8 runs (163 atoms): 3,064 to 4,940 s each on 16 vCPUs (AMD EPYC, Intel Xeon)."]}